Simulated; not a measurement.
{"formula": "Ba3VO5", "space_group": "P4/ncc", "property": "lattice thermal conductivity", "of": {"temperature_K": 300}, "method": {"name": "harmonic phonons by finite displacements in r²SCAN+U", "program": "Our DFT code for the forces and phonopy 4.13 for the interpolation, with our own scripts for the force constants and sums", "known_error": "In our tests of r²SCAN, 11 of 136 crystals with a measured structure had an imaginary mode, and in 7 crystals whose lowest mode was at 20i to 73i cm⁻¹, VASP's lay within 9 cm⁻¹ of it."}, "notes": ["The remaining notes are on the crystal's structure and ground state.", "r²SCAN+U can choose the wrong magnetic order, or give one to a crystal that really has none.", "A U can give moments to a compound with one d electron that really has none, as it does the metal SrVO₃, and VO₂, whose ions really pair."], "caution": "Some of these results are doubtful; see the notes after them.", "values": {"conductivity_W_per_m_K": null}, "structure": {"origin_choice": 2, "cell": {"a": 7.287, "c": 11.93}, "sites": [["Ba", "4c", 0.25, 0.25, -0.0037], ["Ba", "8f", 0.0685, 0.9315, 0.25], ["V", "4b", 0.75, 0.25, 0], ["O", "4c", 0.25, 0.25, 0.2778], ["O", "16g", 0.0992, 0.6327, 0.4056]], "relaxed_in": "r²SCAN+U (U = 1 eV on V)", "starting_structure": "a guess, made by putting other elements into another crystal's structure, and relaxing or resizing it with learned potentials"}, "ground_state": {"method": "r²SCAN+U", "program": "our DFT code", "energy_above_hull_meV_per_atom": 0, "magnetic_order": "antiferromagnetic", "kind_of_order_is_decided_in_this_method": false}, "notes_on_the_results": {"notes": ["Those differ slightly, which adds to the error of any difference between the runs, and can by itself fail a check.", "No conductivity was calculated, since the Boltzmann equation needs every phonon to be real.", "There are imaginary modes at 3 of the 6 wavevectors that were calculated. The lowest calculated mode is 51i cm⁻¹ at M. It has 80% of its kinetic energy on O and 20% on Ba, and moves the atoms mostly perpendicular to c. O moves furthest. So the crystal would distort at 0 K, unless zero-point motion prevents it. Heat can make such a structure stable, which harmonic phonons can't show.", "The remaining notes are on the crystal's structure and ground state.", "The magnetic order is undecided, since the lowest states are too close to rank with confidence.", "The gap depends on the order: in r²SCAN+U and on the same k-points, another state, with a net moment of 0.5 μB per formula unit, has a gap that is 0.08 eV narrower."]}, "run_times": {"this_property": ["Our DFT code, r²SCAN+U single point, 68 runs (spin-polarised): from 45 s (36 atoms, 64 k-points) to 4.5 min (72 atoms, 32 k-points) on 16 vCPUs (AMD EPYC), summing to 3.6 h.", "Our DFT code, PBEsol+U single point (36 atoms, 16 k-points, spin-polarised): 83 s on 4 vCPUs (AMD EPYC).", "Our DFT code, PBEsol+U search for the lowest filling of the orbitals (36 atoms, 4 k-points, spin-polarised, light settings): 1.8 min on 4 vCPUs (AMD EPYC).", "Our DFT code, PBEsol+U single point (36 atoms, 16 k-points, spin-polarised): 20 s on 4 vCPUs (AMD EPYC).", "Our DFT code, PBEsol+U single point (36 atoms, 64 k-points, spin-polarised): 19 s on 16 vCPUs (AMD EPYC).", "Our DFT code, PBEsol+U relaxation (36 atoms, 16 k-points, spin-polarised, 6 steps): 22 s on 16 vCPUs (AMD EPYC).", "Our DFT code, PBEsol+U single point with band energies, 3 runs (36 atoms, 64 k-points, spin-polarised): from 22 s (bands at 6 k-points) to 44 s (bands at 50 k-points) on 16 vCPUs (AMD EPYC), summing to 99 s.", "Our DFT code, PBEsol+U DFPT permittivity and Born charges with their ground state (36 atoms, 36 k-points, further k-points of its own for the field's response, spin-polarised): 1.9 min on 16 vCPUs (AMD EPYC).", "phonopy, phonon spectrum and thermal properties from given force constants (36 atoms): 6 s on 4 vCPUs (AMD EPYC).", "phonopy, phonon density of states from given force constants (36 atoms): 2 s on 4 vCPUs (AMD EPYC).", "Together these used 59 vCPU-hours."]}}